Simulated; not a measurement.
{"formula": "LiNiScF6", "space_group": "P4_2nm", "property": "relaxed structure and formation energy", "method": {"name": "r²SCAN+U (U = 2.4 eV on Ni)", "program": "dft", "known_error": "On oxides and halides with a U in our tests, it missed measured formation enthalpies by 0.03 eV per atom and volumes by 1% on average. Its competing phases and elements may have used any of our builds. Put on one zero, their energies agreed within 0.13 meV per atom in nine of ten, but about one magnetic run in fifty ended in another state."}, "notes": ["A learned potential took the relaxation's first steps, and DFT finished it. No distortion of lower symmetry was looked for, except any that an order of spins or orbitals brings, so the crystal may be unstable against one.", "The hull is built from a list of measured and predicted phases of these elements, in the same method. Most of those were relaxed by a learned potential and then loosely by DFT, which in a few left the potential's cell as it was.", "The energies of the metals with a U, and of O₂, F₂ and Cl₂, each have a shift that is fitted to measured formation enthalpies.", "In our tests on fluorides of Cr and Co, the method favoured the metal's higher valence by about 0.2 eV per metal atom, which bears on the energy above the hull.", "A label such as F1 counts that element's sites, in the structure's order.", "The formation energy is relative to bcc Li, Ni's fitted energy, hcp Sc (ferromagnetic in r²SCAN, unlike the real metal; the moments lower that metal by about 40 meV per Sc atom) and F₂'s fitted energy.", "Our list of phases has no other structure of this formula, so none was compared.", "In our tests on five chlorides and bromides, the gap in r²SCAN with a U was up to 1.5 eV too narrow. We have tested no fluoride, whose gap may be several eV too narrow.", "r²SCAN+U can choose the wrong magnetic order, or give one to a crystal that really has none."], "caution": "Some of these results are doubtful; see the notes after them.", "structure": {"cell": {"a": 4.715, "c": 9.242}, "sites": [["Li", "2a", 0, 0, 0], ["Ni", "2a", 0, 0, 0.3304], ["Sc", "2a", 0, 0, 0.6654], ["F", "4c", 0.1964, 0.1964, 0.4977], ["F", "4c", 0.1971, 0.1971, 0.1667], ["F", "4c", 0.2001, 0.2001, 0.8289]], "relaxed_in": "r²SCAN+U (U = 2.4 eV on Ni)", "before_relaxation": {"source": "a calculated one from the Alexandria database", "space_group": "P4_2nm", "cell": {"a": 4.773, "c": 9.377}, "sites": [["Li", "2a", 0, 0, 0], ["Ni", "2a", 0, 0, 0.3301], ["Sc", "2a", 0, 0, 0.6651], ["F", "4c", 0.1947, 0.1947, 0.498], ["F", "4c", 0.1979, 0.1979, 0.1677], ["F", "4c", 0.2003, 0.2003, 0.8276]]}}, "values": {"formation_energy_eV_per_atom": -3.372, "energy_above_hull_meV_per_atom": 9, "band_gap_eV": 5.29, "gap_is_direct": false, "least_direct_gap_eV": 5.33, "density_g_per_cm3": 3.63, "volume_Å3_per_atom": 11.41, "magnetic_order": "ferromagnetic", "kind_of_order_is_decided_in_this_method": false, "net_moment_μB_per_formula_unit": 2.0, "dimensions_of_bonding": 3, "is_polar": true, "nearest_neighbours_Å": {"Ni–F": 2.0, "Li–F": 2.02, "Sc–F": 2.02}, "neighbours": {"Li": "6 F (2 at 2.02, 2 at 2.03 and 2 at 2.07 Å) [LiF₆ octahedron, angles 80 to 99°]", "Ni": "6 F (4 at 2.00 and 2 at 2.03 Å) [NiF₆ octahedron, angles 81 to 99°]", "Sc": "6 F (4 at 2.02 and 2 at 2.03 Å) [ScF₆ octahedron, angles 80 to 98°]", "F1": "1 Li at 2.02 Å, 1 Ni at 2.03 Å and 1 Sc at 2.03 Å", "F2": "1 Ni at 2.00 Å, 1 Sc at 2.02 Å and 1 Li at 2.03 Å", "F3": "1 Ni at 2.00 Å, 1 Sc at 2.02 Å and 1 Li at 2.07 Å"}, "shortest_distances_of_other_pairs_Å": {"Li–Ni": 3.05, "Li–Sc": 3.09, "Ni–Sc": 3.1}, "lowest_mixture_of_other_formulas": [{"formula": "LiScF4", "space_group": "I4_1/a", "share_of_atoms": 0.667, "formation_energy_eV_per_atom": -3.918, "structure_is_from": "the Materials Project"}, {"formula": "NiF2", "space_group": "P4_2/mnm", "share_of_atoms": 0.333, "formation_energy_eV_per_atom": -2.309, "structure_is_from": "the Materials Project"}], "energy_above_that_mixture_meV_per_atom": 9}, "notes_on_the_results": {"notes": ["Another state ties with parallel spins, which are shown by convention.", "The lowest orders that were compared lie within 1 meV per magnetic atom of each other, so in this method the crystal would order only below about 10 K, if at all, unless other pairs of spins couple more strongly.", "Through its 6 F, Li shares edges with 1 Ni and 1 Sc, and corners with 4 Ni and 4 Sc. Through its 6 F, Ni shares edges with 1 Li and 1 Sc, and corners with 4 Li and 4 Sc. Through its 6 F, Sc shares edges with 1 Li and 1 Ni, and corners with 4 Li and 4 Ni.", "The magnetic order is undecided, since the lowest states are too close to rank with confidence.", "The gap depends on the order: in r²SCAN+U and on the same k-points, another state, with opposed spins and no net moment, has a gap that is 0.16 eV wider.", "Occupations of the d shells' natural orbitals, out of 1 for each spin, with U = 2.4 eV on Ni: Ni, majority 1.00 × 5 and minority 1.00 × 3, 0.10 × 2.", "The band gap is indirect, from A to Γ. Both edges of the gap belong to the minority spin. The least direct gap within one spin lies at A."]}, "run_times": {"relaxation_and_ground_state": ["The learned potential PET-OMat, first guess at the structure, which DFT may not use (18 atoms): 9 s on 4 vCPUs (Intel Xeon).", "r²SCAN+U single point, 11 runs: from 12 s (18 atoms, 36 k-points, light settings) to 53 s (36 atoms, 3×3×3 k-mesh, spin-polarised, light settings) on 4 vCPUs (Intel Xeon), summing to 5.4 min.", "r²SCAN+U single point, 4 runs (spin-polarised): from 19 s (18 atoms, 192 k-points) to 66 s (36 atoms, 96 k-points) on 16 vCPUs (Intel Xeon), summing to 2.2 min.", "r²SCAN+U relaxation (18 atoms, 75 k-points, spin-polarised, 6 steps): 24 s on 16 vCPUs (Intel Xeon).", "r²SCAN+U single point with band energies, 2 runs (18 atoms, 192 k-points, spin-polarised): 14 s (bands at 6 k-points) and 25 s (bands at 60 k-points) on 16 vCPUs (Intel Xeon).", "Together these used 74 vCPU-minutes."]}}